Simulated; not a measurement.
{"series": "A free film of a compound in the phase antipolar orthorhombic (Pbca) with (100) faces, 6 layers of cations thick, at +3% biaxial strain, bare", "what_changes": "the compound", "about": "These values are gathered from the members' own records, and the series may have further members that aren't given here. A pair of members is compared in the methods that have both. The methods disagree on it if two put it in opposite orders, each by more than any stated margin, and it's otherwise too close to tell if one is within that margin. Signs are counted likewise. A percentage is null where the mean size is within the margin. Agreement between methods doesn't show that they're right.", "quantities": [{"quantity": "the mean surface energy of its two faces, in J/m²", "methods_and_checks": ["Single points, in VASP unless another code is named, on r²SCAN+rVV10 structures that the learned potential PET-MAD searched, at 0 K with static nuclei. One-shot HSE06 is HSE06's energy and levels on r²SCAN+rVV10's orbitals, without self-consistency. r²SCAN+rVV10's bare surface energies, as means over Wulff shapes, against 17 measured on oxides, nearly all by calorimetry on powders: 28% off on average (our mark is 25%), and 7 are too large in size; the changes between them are 79% off (mark 50%), and 37 of 49 go the right way. This missed our marks. The measurements disagree too: monoclinic ZrO2 has 3.45 J/m² by its heat of solution (Radha et al., 2009), and 1.93 by that of adsorbing water (Drazin and Castro, 2015). r²SCAN+rVV10's shifts of the outer atoms, against 18 from diffraction on TiO2, Al2O3, MgO and ZnO: 64% off on average (our mark is 40%), and 12 are too large in size; 16 of 18 have the right sign. This missed our marks. A search with twice the effort, from another seed, found a lower form, by over 0.02 J/m², in 0 of 40 bare films that keep their phase. The largest gain was 0.00 J/m², or 0% of their mean surface energy. The records give the forms so found, but a film with no such start may have missed as much."], "members": [{"member": "HfO2", "note": "A film that we count as having left this phase is 0.22 J/m² lower in r²SCAN+rVV10. Any faces with which it leaves its phase are passed over, so its faces needn't be those that it has at other thicknesses.", "r²SCAN+rVV10": 2.157, "r²SCAN": 1.908, "PBEsol": 1.749, "LDA": 1.949, "one-shot HSE06": 1.752, "HSE06": 1.745}, {"member": "ZrO2", "note": "A film that we count as having left this phase is 0.19 J/m² lower in r²SCAN+rVV10. Any faces with which it leaves its phase are passed over, so its faces needn't be those that it has at other thicknesses.", "r²SCAN+rVV10": 1.919, "r²SCAN": 1.688, "PBEsol": 1.533, "LDA": 1.739, "one-shot HSE06": 1.556, "HSE06": 1.553}, {"member": "Hf0.5Zr0.5O2", "note": "A film that we count as having left this phase is 0.20 J/m² lower in r²SCAN+rVV10. Any faces with which it leaves its phase are passed over, so its faces needn't be those that it has at other thicknesses.", "r²SCAN+rVV10": 2.028, "r²SCAN": 1.787, "PBEsol": 1.633, "LDA": 1.838, "one-shot HSE06": 1.645, "HSE06": 1.641}], "agreement": {"margin": 0.02, "all methods": {"on_each_member's_sign": {"agree": 3, "disagree": 0}, "on_each_pair's_order": {"agree": 3, "disagree": 0}}, "r²SCAN against r²SCAN+rVV10": {"on_each_member's_sign": {"agree": 3, "disagree": 0}, "on_each_pair's_order": {"agree": 3, "disagree": 0}, "mean_difference": -0.24, "mean_absolute_difference_as_percent_of_the_mean_size": 11.8, "mean_absolute_difference_in_changes_between_members_as_percent_of_their_mean_size": 7.6}, "PBEsol against r²SCAN+rVV10": {"on_each_member's_sign": {"agree": 3, "disagree": 0}, "on_each_pair's_order": {"agree": 3, "disagree": 0}, "mean_difference": -0.396, "mean_absolute_difference_as_percent_of_the_mean_size": 19.5, "mean_absolute_difference_in_changes_between_members_as_percent_of_their_mean_size": 9.2}, "LDA against r²SCAN+rVV10": {"on_each_member's_sign": {"agree": 3, "disagree": 0}, "on_each_pair's_order": {"agree": 3, "disagree": 0}, "mean_difference": -0.193, "mean_absolute_difference_as_percent_of_the_mean_size": 9.5, "mean_absolute_difference_in_changes_between_members_as_percent_of_their_mean_size": 11.8}, "one-shot HSE06 against r²SCAN+rVV10": {"on_each_member's_sign": {"agree": 3, "disagree": 0}, "on_each_pair's_order": {"agree": 3, "disagree": 0}, "mean_difference": -0.384, "mean_absolute_difference_as_percent_of_the_mean_size": 18.9, "mean_absolute_difference_in_changes_between_members_as_percent_of_their_mean_size": 17.6}, "HSE06 against r²SCAN+rVV10": {"on_each_member's_sign": {"agree": 3, "disagree": 0}, "on_each_pair's_order": {"agree": 3, "disagree": 0}, "mean_difference": -0.388, "mean_absolute_difference_as_percent_of_the_mean_size": 19.1, "mean_absolute_difference_in_changes_between_members_as_percent_of_their_mean_size": 19.3}}}, {"quantity": "the film's energy over the compound's usual crystal, in meV per cation", "methods_and_checks": ["Single points, in VASP unless another code is named, on r²SCAN+rVV10 structures that the learned potential PET-MAD searched, at 0 K with static nuclei. One-shot HSE06 is HSE06's energy and levels on r²SCAN+rVV10's orbitals, without self-consistency. r²SCAN+rVV10's bare surface energies, as means over Wulff shapes, against 17 measured on oxides, nearly all by calorimetry on powders: 28% off on average (our mark is 25%), and 7 are too large in size; the changes between them are 79% off (mark 50%), and 37 of 49 go the right way. This missed our marks. The measurements disagree too: monoclinic ZrO2 has 3.45 J/m² by its heat of solution (Radha et al., 2009), and 1.93 by that of adsorbing water (Drazin and Castro, 2015). r²SCAN+rVV10's shifts of the outer atoms, against 18 from diffraction on TiO2, Al2O3, MgO and ZnO: 64% off on average (our mark is 40%), and 12 are too large in size; 16 of 18 have the right sign. This missed our marks. A search with twice the effort, from another seed, found a lower form, by over 0.02 J/m², in 0 of 40 bare films that keep their phase. The largest gain was 0.00 J/m², or 0% of their mean surface energy. The records give the forms so found, but a film with no such start may have missed as much."], "members": [{"member": "HfO2", "note": "A film that we count as having left this phase is 0.22 J/m² lower in r²SCAN+rVV10. Any faces with which it leaves its phase are passed over, so its faces needn't be those that it has at other thicknesses.", "r²SCAN+rVV10": 730.9, "r²SCAN": 667.8, "PBEsol": 625.6, "LDA": 710.6, "one-shot HSE06": 646.5, "HSE06": 645.8}, {"member": "ZrO2", "note": "A film that we count as having left this phase is 0.19 J/m² lower in r²SCAN+rVV10. Any faces with which it leaves its phase are passed over, so its faces needn't be those that it has at other thicknesses.", "r²SCAN+rVV10": 661.4, "r²SCAN": 602.4, "PBEsol": 576.3, "LDA": 658.1, "one-shot HSE06": 600.1, "HSE06": 599.6}, {"member": "Hf0.5Zr0.5O2", "note": "A film that we count as having left this phase is 0.20 J/m² lower in r²SCAN+rVV10. Any faces with which it leaves its phase are passed over, so its faces needn't be those that it has at other thicknesses.", "r²SCAN+rVV10": 692.2, "r²SCAN": 631.0, "PBEsol": 598.2, "LDA": 682.0, "one-shot HSE06": 620.1, "HSE06": 619.5}], "agreement": {"margin": 3.0, "all methods": {"on_each_member's_sign": {"agree": 3, "disagree": 0}, "on_each_pair's_order": {"agree": 3, "disagree": 0}}, "r²SCAN against r²SCAN+rVV10": {"on_each_member's_sign": {"agree": 3, "disagree": 0}, "on_each_pair's_order": {"agree": 3, "disagree": 0}, "mean_difference": -61.1, "mean_absolute_difference_as_percent_of_the_mean_size": 8.8, "mean_absolute_difference_in_changes_between_members_as_percent_of_their_mean_size": 5.9}, "PBEsol against r²SCAN+rVV10": {"on_each_member's_sign": {"agree": 3, "disagree": 0}, "on_each_pair's_order": {"agree": 3, "disagree": 0}, "mean_difference": -94.8, "mean_absolute_difference_as_percent_of_the_mean_size": 13.6, "mean_absolute_difference_in_changes_between_members_as_percent_of_their_mean_size": 29.1}, "LDA against r²SCAN+rVV10": {"on_each_member's_sign": {"agree": 3, "disagree": 0}, "on_each_pair's_order": {"agree": 3, "disagree": 0}, "mean_difference": -11.3, "mean_absolute_difference_as_percent_of_the_mean_size": 1.6, "mean_absolute_difference_in_changes_between_members_as_percent_of_their_mean_size": 24.5}, "one-shot HSE06 against r²SCAN+rVV10": {"on_each_member's_sign": {"agree": 3, "disagree": 0}, "on_each_pair's_order": {"agree": 3, "disagree": 0}, "mean_difference": -72.6, "mean_absolute_difference_as_percent_of_the_mean_size": 10.4, "mean_absolute_difference_in_changes_between_members_as_percent_of_their_mean_size": 33.2}, "HSE06 against r²SCAN+rVV10": {"on_each_member's_sign": {"agree": 3, "disagree": 0}, "on_each_pair's_order": {"agree": 3, "disagree": 0}, "mean_difference": -73.2, "mean_absolute_difference_as_percent_of_the_mean_size": 10.5, "mean_absolute_difference_in_changes_between_members_as_percent_of_their_mean_size": 33.5}}}, {"quantity": "the film's gap, in eV", "methods_and_checks": ["Single points, in VASP unless another code is named, on r²SCAN+rVV10 structures that the learned potential PET-MAD searched, at 0 K with static nuclei. One-shot HSE06 is HSE06's energy and levels on r²SCAN+rVV10's orbitals, without self-consistency. The crystals' ionisation energies in HSE06, one-shot or self-consistent, against 9 from photoemission on oxides and GaN: 7% off on average (our mark is 10%), and 3 are too large in size; the changes between them are 71% off (mark 50%), and 24 of 27 go the right way. This missed our marks. A search with twice the effort, from another seed, found a lower form, by over 0.02 J/m², in 0 of 40 bare films that keep their phase. The largest gain was 0.00 J/m², or 0% of their mean surface energy. The records give the forms so found, but a film with no such start may have missed as much. One-shot gaps are wider than self-consistent ones by 10% in TiO2, 32% in CeO2, and within 5% of them in our other compounds that had both."], "members": [{"member": "HfO2", "note": "A film that we count as having left this phase is 0.22 J/m² lower in r²SCAN+rVV10. Any faces with which it leaves its phase are passed over, so its faces needn't be those that it has at other thicknesses.", "r²SCAN+rVV10": 4.15, "one-shot HSE06": 5.33, "HSE06": 5.21}, {"member": "ZrO2", "note": "A film that we count as having left this phase is 0.19 J/m² lower in r²SCAN+rVV10. Any faces with which it leaves its phase are passed over, so its faces needn't be those that it has at other thicknesses.", "r²SCAN+rVV10": 3.78, "one-shot HSE06": 4.97, "HSE06": 4.83}, {"member": "Hf0.5Zr0.5O2", "note": "A film that we count as having left this phase is 0.20 J/m² lower in r²SCAN+rVV10. Any faces with which it leaves its phase are passed over, so its faces needn't be those that it has at other thicknesses.", "r²SCAN+rVV10": 3.91, "one-shot HSE06": 5.13, "HSE06": 4.99}], "agreement": {"margin": 0.05, "all methods": {"on_each_member's_sign": {"agree": 3, "disagree": 0}, "on_each_pair's_order": {"agree": 3, "disagree": 0}}, "one-shot HSE06 against r²SCAN+rVV10": {"on_each_member's_sign": {"agree": 3, "disagree": 0}, "on_each_pair's_order": {"agree": 3, "disagree": 0}, "mean_difference": 1.2, "mean_absolute_difference_as_percent_of_the_mean_size": 30.3, "mean_absolute_difference_in_changes_between_members_as_percent_of_their_mean_size": 10.8}, "HSE06 against r²SCAN+rVV10": {"on_each_member's_sign": {"agree": 3, "disagree": 0}, "on_each_pair's_order": {"agree": 3, "disagree": 0}, "mean_difference": 1.06, "mean_absolute_difference_as_percent_of_the_mean_size": 26.9, "mean_absolute_difference_in_changes_between_members_as_percent_of_their_mean_size": 8.1}}}, {"quantity": "the crystal's ionisation energy through the film's faces, as their mean, in eV", "methods_and_checks": ["Single points, in VASP unless another code is named, on r²SCAN+rVV10 structures that the learned potential PET-MAD searched, at 0 K with static nuclei. One-shot HSE06 is HSE06's energy and levels on r²SCAN+rVV10's orbitals, without self-consistency. The crystals' ionisation energies in HSE06, one-shot or self-consistent, against 9 from photoemission on oxides and GaN: 7% off on average (our mark is 10%), and 3 are too large in size; the changes between them are 71% off (mark 50%), and 24 of 27 go the right way. This missed our marks. A search with twice the effort, from another seed, found a lower form, by over 0.02 J/m², in 0 of 40 bare films that keep their phase. The largest gain was 0.00 J/m², or 0% of their mean surface energy. The records give the forms so found, but a film with no such start may have missed as much. One-shot gaps are wider than self-consistent ones by 10% in TiO2, 32% in CeO2, and within 5% of them in our other compounds that had both."], "members": [{"member": "HfO2", "note": "A film that we count as having left this phase is 0.22 J/m² lower in r²SCAN+rVV10. Any faces with which it leaves its phase are passed over, so its faces needn't be those that it has at other thicknesses.", "r²SCAN+rVV10": 8.06, "one-shot HSE06": 8.79, "HSE06": 8.8}, {"member": "ZrO2", "note": "A film that we count as having left this phase is 0.19 J/m² lower in r²SCAN+rVV10. Any faces with which it leaves its phase are passed over, so its faces needn't be those that it has at other thicknesses.", "r²SCAN+rVV10": 7.91, "one-shot HSE06": 8.66, "HSE06": 8.69}, {"member": "Hf0.5Zr0.5O2", "note": "A film that we count as having left this phase is 0.20 J/m² lower in r²SCAN+rVV10. Any faces with which it leaves its phase are passed over, so its faces needn't be those that it has at other thicknesses.", "r²SCAN+rVV10": 7.97, "one-shot HSE06": 8.7, "HSE06": 8.72}], "agreement": {"margin": 0.05, "all methods": {"on_each_member's_sign": {"agree": 3, "disagree": 0}, "on_each_pair's_order": {"agree": 2, "disagree": 0, "too_close_to_tell": 1}}, "one-shot HSE06 against r²SCAN+rVV10": {"on_each_member's_sign": {"agree": 3, "disagree": 0}, "on_each_pair's_order": {"agree": 2, "disagree": 0, "too_close_to_tell": 1}, "mean_difference": 0.737, "mean_absolute_difference_as_percent_of_the_mean_size": 9.2, "mean_absolute_difference_in_changes_between_members_as_percent_of_their_mean_size": 13.3}, "HSE06 against r²SCAN+rVV10": {"on_each_member's_sign": {"agree": 3, "disagree": 0}, "on_each_pair's_order": {"agree": 2, "disagree": 0, "too_close_to_tell": 1}, "mean_difference": 0.757, "mean_absolute_difference_as_percent_of_the_mean_size": 9.5, "mean_absolute_difference_in_changes_between_members_as_percent_of_their_mean_size": 26.7}}}, {"quantity": "the mean surface stress, in N/m", "methods_and_checks": ["Single points, in VASP unless another code is named, on r²SCAN+rVV10 structures that the learned potential PET-MAD searched, at 0 K with static nuclei. One-shot HSE06 is HSE06's energy and levels on r²SCAN+rVV10's orbitals, without self-consistency. It hasn't been checked against measurements. A search with twice the effort, from another seed, found a lower form, by over 0.02 J/m², in 0 of 40 bare films that keep their phase. The largest gain was 0.00 J/m², or 0% of their mean surface energy. The records give the forms so found, but a film with no such start may have missed as much."], "members": [{"member": "HfO2", "note": "A film that we count as having left this phase is 0.22 J/m² lower in r²SCAN+rVV10. Any faces with which it leaves its phase are passed over, so its faces needn't be those that it has at other thicknesses.", "r²SCAN+rVV10": -1.7}, {"member": "ZrO2", "note": "A film that we count as having left this phase is 0.19 J/m² lower in r²SCAN+rVV10. Any faces with which it leaves its phase are passed over, so its faces needn't be those that it has at other thicknesses.", "r²SCAN+rVV10": -1.64}, {"member": "Hf0.5Zr0.5O2", "note": "A film that we count as having left this phase is 0.20 J/m² lower in r²SCAN+rVV10. Any faces with which it leaves its phase are passed over, so its faces needn't be those that it has at other thicknesses.", "r²SCAN+rVV10": -1.65}]}]}